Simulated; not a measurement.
{"formula": "HfNiGa", "space_group": "P-62m", "property": "electron–phonon coupling and superconductivity", "method": {"name": "An attempt at harmonic phonons and their coupling to the electrons by linear response in PBEsol, with spin–orbit coupling", "program": "dft", "known_error": "In our tests on 11 heavy superconductors it gave 0.4 to 3.4 times the measured transition temperatures, and typically 0.8 times."}, "notes": ["The second relaxation has no spin–orbit coupling.", "It's in PBEsol since we don't run r²SCAN's linear response with spin–orbit coupling."], "structure": {"cell": {"a": 6.822, "c": 3.386}, "sites": [["Hf", "3f", 0.4018, 0, 0], ["Ni", "1a", 0, 0, 0], ["Ni", "2d", "1/3", "2/3", 0.5], ["Ga", "3g", 0.7396, 0, 0.5]], "relaxed_in": "r²SCAN", "starting_structure": "a calculated one from the Materials Project"}, "values": {"electron_phonon_coupling_lambda": null, "superconducting_temperature_K": null}, "ground_state": {"method": "r²SCAN", "program": "dft", "energy_above_hull_meV_per_atom": 0, "magnetic_order": "none"}, "notes_on_the_results": {"notes": ["No value is given. In PBEsol it has an imaginary harmonic phonon, of 6.4i meV at q = (0, 0, 0.5) in the reciprocal axes of the cell that is given. The crystal may distort, or be held by its atoms' own motion, or the functional may be wrong. In that phonon, Ni has 80% of the atoms' mean square displacement and Hf 20%. That displacement is 80% along c and 20% in the plane of a and b. Of the mean square motion between Ni and its nearest neighbours (Ga and Hf), 7% is along the bonds and the rest across them. For the linear response, the crystal was first relaxed again in PBEsol, where its volume is 1.4% smaller."]}, "run_times": {"this_property": ["PBEsol single point, 2 runs (9 atoms): 7 s (112 k-points) and 20 s (960 k-points) on 4 vCPUs (AMD EPYC).", "PBEsol relaxation (9 atoms, 396 k-points, 5 steps): 17 s on 4 vCPUs (AMD EPYC).", "PBEsol+SOC DFPT electron–phonon coupling with its ground state, Boltzmann resistivity and Eliashberg equations, stopped early after an imaginary phonon (9 atoms, 128 k-points, 16-point q-mesh): 9.8 min on 60 vCPUs (Intel Xeon).", "Together these used 9.9 vCPU-hours."]}}